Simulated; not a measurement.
{"formula": "Li6Si2O7", "space_group": "P-42_1m", "property": "elastic stiffness", "method": {"name": "r²SCAN, from the stresses under strains of about 1% with the atoms relaxed, at 0 K", "program": "dft", "known_error": "In our tests of r²SCAN on semiconductors and insulators without moments, the bulk modulus was typically 6% from the measured one (167 crystals), and the shear modulus 4%, mostly too high (57)."}, "notes": ["The constants are the independent ones, in Voigt's notation, with x along a and y in the plane of a and b.", "The first three moduli are a polycrystal's, as Hill's means of Reuss's and Voigt's bounds, and they give the sound speeds and the Debye temperature. The hydrostatic bulk modulus is a single crystal's, in the limit of zero pressure. The minimum conductivity is Cahill's estimate of what vibrations alone would carry in the same solid fully disordered, at high temperature, and isn't the crystal's.", "An elastically stable crystal can still have unstable vibrations.", "The remaining notes are on the crystal's structure and ground state.", "The gap in r²SCAN is typically 20 to 30% too narrow, by our tests."], "structure": {"cell": {"a": 7.693, "c": 4.83}, "sites": [["Li", "4e", 0.1109, 0.6109, 0.1854], ["Li", "8f", 0.0827, 0.136, 0.2036], ["Si", "4e", 0.3558, 0.8558, 0.3212], ["O", "2c", 0, 0.5, 0.8157], ["O", "4e", 0.3692, 0.8692, 0.656], ["O", "8f", 0.0985, 0.1635, 0.7897]], "relaxed_in": "r²SCAN", "starting_structure": "a measured one from the Crystallography Open Database"}, "values": {"bulk_modulus_GPa": 88.1, "shear_modulus_GPa": 60.7, "young_modulus_GPa": 148, "poisson_ratio": 0.22, "elastically_stable": true, "elastic_constants_GPa": {"C11": 174, "C12": 75.9, "C13": 46.2, "C33": 127, "C44": 58.1, "C66": 94.9}, "density_g_per_cm3": 2.44, "hydrostatic_bulk_modulus_GPa": 86.1, "bulk_modulus_bounds_GPa": [86.1, 90.1], "shear_modulus_bounds_GPa": [58.7, 62.6], "universal_anisotropy_index": 0.38, "bulk_over_shear_modulus": 1.45, "young_moduli_along_x_y_z_GPa": [135, 135, 110], "linear_compressibilities_along_x_y_z_per_TPa": [2.95, 2.95, 5.73], "longitudinal_sound_speed_km_per_s": 8.33, "transverse_sound_speed_km_per_s": 4.99, "mean_sound_speed_km_per_s": 5.52, "debye_temperature_K": 775, "minimum_lattice_thermal_conductivity_W_per_m_K": 2.3}, "ground_state": {"method": "r²SCAN", "program": "dft", "energy_above_hull_meV_per_atom": 16, "magnetic_order": "none"}, "run_times": {"this_property": ["r²SCAN relaxation in a fixed cell for the elastic constants, 5 runs (30 atoms, 72 k-points): from 10 s (2 steps) to 38 s (5 steps) on 16 vCPUs (AMD EPYC), summing to 1.9 min."]}}